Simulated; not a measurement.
{"formula": "CaRuO3", "space_group": "Pnma", "property": "thermal expansion", "method": {"name": "the quasi-harmonic approximation to first order (Grüneisen's relation), by finite displacements in r²SCAN", "program": "The DFT code for the forces and stresses, with our own scripts for the phonons and their sums", "known_error": "In our test of r²SCAN on 24 metals, mostly elements, the mean coefficient near 300 K was typically 10% from the measured one, and nine in ten were within 27%, while along an axis r²SCAN and PBEsol differed by up to 7 × 10⁻⁶/K in seven metals, and by 17 in a layered one."}, "notes": ["The phonons are frozen waves at one special wavevector, in a supercell of 40 atoms, with the crystal pulled and pushed by up to 0.8%.", "The modes and the stiffness are kept as at 0 K, so above 300 K a real crystal's coefficient usually rises further than these do.", "The full quasi-harmonic approximation, which lets the crystal soften as it swells and here, as a simplification, takes each frequency as a straight line in the strain, is no surer than the first order.", "In our test, a finer set of wavevectors typically moved the Grüneisen parameter of a group of modes by under 0.1, but by up to 0.4, and its mean frequency by up to 6%.", "The listed modes are at the volume of 0 K, and their Grüneisen parameters are for pressure from all sides. A single mode's is less sure than a group's, above all at a low frequency.", "In a metal the axes are much less sure than their mean.", "Left out are defects, melting and other changes of phase, and any anharmonicity beyond the modes' shift with strain.", "The spins are held in their order of 0 K at every temperature, so the change of volume as that order is lost, as in Invar, is left out too, as is their heat capacity.", "Heat's excitation of an ion's low-lying d or f levels isn't calculated, so where such levels are unequally filled the axes can be far off.", "In our test of r²SCAN on magnetic metals, the mean coefficient was 1% too high for Fe, 18% too high for Co, 19% too low for Ni (against values from memory), and 2.4 times the measured one for Cr, which is near its Néel point.", "A mean coefficient is over the directions, and at one temperature unless a range is named. The bulk moduli are Reuss's bound. Those at 0 and 300 K are the static lattice's at those temperatures' volumes, so they have only the softening that comes from swelling. The modes are grouped by frequency, and their Grüneisen parameters are weighted by heat capacity. Those, the thermal pressures and any compliances are at the volume of 0 K with zero-point motion, and the mean coefficient is the thermal pressure over three times the modulus there.", "Wavevectors q are in the reciprocal axes of the conventional cell.", "The remaining notes are on the crystal's structure and ground state.", "Without a U, r²SCAN can turn an insulating oxide or halide with moments into a metal.", "r²SCAN can give a metal moments that are too large, or that the real one lacks, and can choose the wrong order."], "caution": "Some of these results are doubtful; see the notes after them.", "structure": {"cell": {"a": 5.548, "b": 7.655, "c": 5.337}, "sites": [["Ca", "4c", 0.0599, 0.25, 0.4836], ["Ru", "4a", 0, 0, 0], ["O", "4c", 0.4734, 0.25, 0.5963], ["O", "8d", 0.2023, 0.5481, 0.6975]], "relaxed_in": "r²SCAN", "starting_structure": "a measured one from the Crystallography Open Database"}, "values": {"mean_linear_expansion_at_300_K_1e-6_per_K": 8.6, "expansion_by_axis_at_300_K_1e-6_per_K": {"a": 0.3, "b": 10.0, "c": 15.6}, "thermal_pressure_by_axis_at_300_K_MPa_per_K": {"a": 3.9, "b": 5.1, "c": 5.3}, "compliances_at_0_K_per_TPa": {"S11": 5.56, "S22": 3.49, "S33": 6.21, "S12": -0.86, "S13": -3.26, "S23": -0.85}, "mean_linear_expansion_by_temperature_1e-6_per_K": {"100 K": 3.0, "200 K": 6.8, "300 K": 8.6, "400 K": 9.5, "500 K": 10.0, "700 K": 10.5, "1000 K": 10.9, "1300 K": null}, "mean_linear_expansion_from_300_to_1000_K_1e-6_per_K": 10.3, "fully_quasi_harmonic_expansion_at_300_K_1e-6_per_K": 9.0, "electrons_part_of_expansion_1e-6_per_K": 0.1, "mean_gruneisen_parameter_at_300_K": 1.64, "mean_frequency_by_third_of_the_modes_cm-1": {"lowest": 166, "middle": 307, "highest": 493}, "gruneisen_parameter_by_third_of_the_modes": {"lowest": 1.6, "middle": 1.4, "highest": 2.0}, "part_of_mean_expansion_by_third_of_the_modes_1e-6_per_K": {"lowest": 3.3, "middle": 2.5, "highest": 2.7}, "thermal_pressure_at_300_K_MPa_per_K": 4.8, "zero_point_swelling_percent_of_volume": 0.81, "volume_at_300_K_Å3_per_atom": 11.47, "density_at_300_K_g_per_cm3": 5.48, "static_bulk_modulus_GPa": 193, "bulk_modulus_at_0_K_GPa": 187, "bulk_modulus_at_300_K_GPa": 185, "heat_capacity_at_constant_pressure_at_300_K_J_per_K_mol_atoms": 20.6, "specific_heat_at_300_K_J_per_g_K": 0.545, "electrons_part_of_heat_capacity_J_per_K_mol_atoms": 0.2, "calculated_wavevectors": [{"at": "q = (0, 1/2, 0)", "modes_as_cm-1_and_gruneisen_parameter": [[73, 0.4], [73, 0.4], [85, 0.7], [85, 0.7], [150, 1.7], [150, 1.7], [156, 2.3], [156, 2.3], [173, 2.21], [173, 2.21], [189, 2.08], [189, 2.08], [191, 1.74], [191, 1.74], [196, 1.54], [196, 1.54], [213, 2.17], [213, 2.17], [232, 1.59], [232, 1.59], [241, 1.26], [241, 1.26], [248, 1.06], [248, 1.06], [271, 1.28], [271, 1.28], [280, 1.23], [280, 1.23], [308, 1.53], [308, 1.53], [312, 1.53], [312, 1.53], [316, 1.26], [316, 1.26], [351, 1.97], [351, 1.97], [355, 1.21], [355, 1.21], [386, 1.8], [386, 1.8], [397, 1.59], [397, 1.59], [413, 1.61], [413, 1.61], [430, 1.33], [430, 1.33], [437, 1.51], [437, 1.51], [513, 2.59], [513, 2.59], [524, 2.59], [524, 2.59], [531, 2.37], [531, 2.37], [536, 2.4], [536, 2.4], [573, 2.11], [573, 2.11], [579, 2.2], [579, 2.2]]}]}, "measured": ["Measured: volume 11.29 Å³/atom (diffraction)."], "ground_state": {"method": "r²SCAN", "program": "dft", "energy_above_hull_meV_per_atom": 0, "magnetic_order": "ferromagnetic"}, "notes_on_the_results": {"notes": ["The wavevectors were chosen by the learned potential PET-OMat, which gives 9.1 × 10⁻⁶/K for the mean coefficient at 300 K, on a structure that the potential relaxed and DFT didn't. To judge by it, this set may miss the mean coefficient by 0.5 × 10⁻⁶/K, and an axis by 1.7.", "By 1300 K its length along an axis has changed by over 1.7%, beyond which this first-order theory isn't trusted. At face value, and if the crystal stays solid, its mean coefficient is 11.0 × 10⁻⁶/K at 1300 K, which isn't counted as a result.", "No mode at these wavevectors has a negative Grüneisen parameter.", "In DFT the crystal has no imaginary mode at the wavevectors that were calculated for these numbers, near the volume that zero-point motion gives it. The electrons are smeared by 0.25 eV, which can hide an instability that comes from states near the Fermi level. The crystal is stable throughout the zone in the learned potential PET-OMat, on a structure that the potential relaxed and DFT didn't.", "A separate calculation of its harmonic spectrum, by frozen waves, found no imaginary mode at its own wavevectors.", "The remaining notes are on the crystal's structure and ground state.", "The ground state leaves out spin–orbit coupling, which is strong on Ru, and can change or remove the moments, and with them the order and any gap."]}, "run_times": {"this_property": ["The learned potential PET-OMat, relaxation, and quasi-harmonic phonons in supercells (20-atom unit cell): 4.6 min on 4 vCPUs (AMD EPYC).", "r²SCAN single point, 78 runs (spin-polarised): from 12 s (20 atoms, 180 k-points) to 3.8 min (40 atoms, 60 k-points) on 16 vCPUs, summing to 1.9 h.", "Together these used 31 vCPU-hours."]}}